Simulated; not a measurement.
{"formula": "TaRh5Ga4", "space_group": "P4/mmm", "property": "electric field gradients and quadrupole couplings", "method": {"name": "r²SCAN", "program": "dft", "known_error": "In our tests on 74 crystals, 83 quadrupole couplings of various elements lay typically 10% from the measured ones, and within 25% four times in five, though small ones can be far off."}, "notes": ["The gradients are for atoms at rest. Vzz is the tensor's principal value of largest size. A coupling is the size of eQVzz/h, for the isotope's tabulated quadrupole moment Q (Stone, IAEA, INDC(NDS)-0833, 2021). A site's number counts its element's sites in the structure's order.", "Spin–orbit coupling is left out, which can move the gradients at and beside Ta. In our tests it moved some heavy elements' by next to nothing, and Bi's in Bi₂Se₃ by over half."], "caution": "Some of these results are doubtful; see the notes after them.", "values": {"sites": {"Ta": {"Vzz_1e21_V_per_m2": 2.4, "asymmetry": 0.0, "isotope": "181Ta", "quadrupole_coupling_size_MHz": 184, "highest_NQR_line_MHz": 39.3}, "Rh1": {"Vzz_1e21_V_per_m2": 2.8, "asymmetry": 0.0}, "Rh2": {"Vzz_1e21_V_per_m2": -1.16, "asymmetry": 0.0}, "Rh3": {"Vzz_1e21_V_per_m2": 1.75, "asymmetry": 0.0}, "Ga1": {"Vzz_1e21_V_per_m2": -1.33, "asymmetry": 0.0, "Vzz_axis": "along c", "isotope": "69Ga", "quadrupole_coupling_size_MHz": 5.5, "highest_NQR_line_MHz": 2.75}, "Ga2": {"Vzz_1e21_V_per_m2": -0.18, "asymmetry": 0.0, "Vzz_axis": "along c", "isotope": "69Ga", "quadrupole_coupling_size_MHz": 0.745, "highest_NQR_line_MHz": 0.373}}}, "structure": {"cell": {"a": 2.94, "c": 16.09}, "sites": [["Ta", "1a", 0, 0, 0], ["Rh", "1d", 0.5, 0.5, 0.5], ["Rh", "2h", 0.5, 0.5, 0.118], ["Rh", "2h", 0.5, 0.5, 0.3106], ["Ga", "2g", 0, 0, 0.2113], ["Ga", "2g", 0, 0, 0.4043]], "relaxed_in": "r²SCAN", "starting_structure": "a calculated one from the Alexandria database"}, "ground_state": {"method": "r²SCAN", "program": "dft", "energy_above_hull_meV_per_atom": 16, "magnetic_order": "none"}, "notes_on_the_results": {"notes": ["At Ga2, a coarser mesh of k-points changes the gradient by 7%.", "By Löwdin's projections, Ga1's p orbital along the axis of Vzz holds 0.80 electrons, and the two across it 0.73 each on average; Ga2's p orbital along the axis of Vzz holds 0.73 electrons, and the two across it 0.72 each on average. These counts move charge from anions to cations, so they compare only between sites with like neighbours, and to about 0.03 electron. In our tests an imbalance of under 0.2 electron followed the gradient poorly.", "At Ta, Rh1, Rh2 and Rh3, a coarser mesh of k-points may change the gradient by up to a quarter, or by 0.04 × 10²¹ V/m² where it is small."]}, "run_times": {"this_property": ["r²SCAN single point with electric field gradients (10 atoms, 2,904 k-points): 17 s on 16 vCPUs (AMD EPYC).", "r²SCAN single point with electric field gradients (10 atoms, 1,350 k-points): 37 s on 4 vCPUs (AMD EPYC).", "r²SCAN single point (10 atoms, 676 k-points): 27 s on 4 vCPUs (AMD EPYC).", "Together these used 8.8 vCPU-minutes."]}}